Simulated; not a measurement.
{"formula": "Li2InSbBr6", "space_group": "R-3", "property": "electric field gradients and quadrupole couplings", "method": {"name": "r²SCAN+rVV10", "program": "dft", "known_error": "In our tests on 74 crystals, 83 quadrupole couplings of various elements lay typically 10% from the measured ones, and within 25% four times in five, though small ones can be far off."}, "notes": ["The gradients are for atoms at rest. Vzz is the tensor's principal value of largest size. A coupling is the size of eQVzz/h, for the isotope's tabulated quadrupole moment Q (Stone, IAEA, INDC(NDS)-0833, 2021).", "Spin–orbit coupling is left out, which can move the gradients at and beside In and Sb. In our tests it moved some heavy elements' by next to nothing, and Bi's in Bi₂Se₃ by over half.", "The remaining notes are on the crystal's structure and ground state.", "The gap of a halide in r²SCAN+rVV10 is typically 25 to 35% too narrow, by our tests.", "With spin–orbit coupling a gap in r²SCAN+rVV10 is usually too narrow, so it needn't be nearer the real one than the gap without."], "structure": {"cell": {"a": 6.868, "c": 23.082}, "sites": [["Li", "6c", 0, 0, 0.169], ["In", "3a", 0, 0, 0], ["Sb", "3b", 0, 0, 0.5], ["Br", "18f", -0.0048, 0.3369, 0.5679]], "relaxed_in": "r²SCAN+rVV10", "starting_structure": "a calculated one from the Alexandria database"}, "values": {"sites": {"Li": {"Vzz_1e21_V_per_m2": 0.0}, "In": {"Vzz_1e21_V_per_m2": -3.34, "asymmetry": 0.0, "isotope": "115In", "quadrupole_coupling_size_MHz": 62.3, "highest_NQR_line_MHz": 10.4}, "Sb": {"Vzz_1e21_V_per_m2": 1.32, "asymmetry": 0.0, "isotope": "121Sb", "quadrupole_coupling_size_MHz": 17.3, "highest_NQR_line_MHz": 5.19}, "Br": {"Vzz_1e21_V_per_m2": 21.6, "asymmetry": 0.19, "Vzz_axis": "towards a neighbouring Sb", "isotope": "79Br", "quadrupole_coupling_size_MHz": 161, "highest_NQR_line_MHz": 81.1}}}, "ground_state": {"method": "r²SCAN+rVV10", "program": "dft", "energy_above_hull_meV_per_atom": 110, "magnetic_order": "none"}, "notes_on_the_results": {"notes": ["By Löwdin's projections, Br's p orbital along the axis of Vzz holds 1.66 electrons, and the two across it 1.90 each on average. These counts move charge from anions to cations, so they compare only between sites with like neighbours, and to about 0.03 electron. In our tests such counts followed large changes of a gradient, but not always those of about 10%.", "At Li, Vzz is under 0.005 in size, and is counted as zero."]}, "run_times": {"this_property": ["r²SCAN+rVV10 single point with electric field gradients (10 atoms, 196 k-points): 8 s on 16 vCPUs (Intel Xeon).", "r²SCAN+rVV10 single point (10 atoms, 196 k-points): 11 s on 16 vCPUs (Intel Xeon).", "Together these used 5.1 vCPU-minutes."]}}